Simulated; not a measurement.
{"formula": "PdCuGa4", "space_group": "I4/mcm", "property": "orbital make-up of the electronic states", "method": {"name": "r²SCAN, with Löwdin's projections of the states", "program": "our DFT code", "known_error": "In our tests on 61 crystals, our DFT code and VASP agreed within 0.05 eV on a centre and 1 point on a share nine times in ten, but another choice of orbitals often changes a share by 10 to 60% of itself, and typically moves a centre by 0.1 eV, or by 0.3 for an early metal's d and 0.7 for a metal's p."}, "notes": ["Our DFT code projects the states on free atoms' orbitals, made orthogonal by Löwdin's method, and our own script averages over energy, so counts and shares are approximate.", "A shell's centre is the mean energy of the middle 80% of its filled states, over all its element's atoms, and its marks are the means around their 10% and 90% points. Its count includes its share of the bonds, so a formally empty shell has one too.", "Energies are from the Fermi level, and states are counted down to −12 eV, or −17 for Ga 4s and Ga 4p. A shell may have gaps between its marks, so its centre is a mean and needn't be a level. Weight in a distant band can pull a mark far out, and the centre too.", "Densities of states are of both spins, and are converged to about 5%, except beside narrow peaks and in dips. Those at the Fermi level are averaged over about 0.1 eV, so beside a steep edge they take in its tail.", "The rest of the states lies in shells that aren't named, such as most elements' outer s, or in no orbital, as between the atoms. Most metals' empty p shells aren't projected on, so their neighbours' counts and shares take in part of that weight."], "values": {"filled_shells": {"Pd 4d": {"electrons_per_atom": 9.2, "centre_eV": -4.1, "lower_mark_eV": -5.8, "upper_mark_eV": -2.2}, "Cu 3d": {"electrons_per_atom": 9.7, "centre_eV": -3.31, "lower_mark_eV": -4.6, "upper_mark_eV": -2.4}, "Ga 4s": {"electrons_per_atom": 1.2, "centre_eV": -6.01, "lower_mark_eV": -9.7, "upper_mark_eV": -1.3}, "Ga 4p": {"electrons_per_atom": 2.0, "centre_eV": -3.87, "lower_mark_eV": -8.6, "upper_mark_eV": -0.5}}, "states_at_the_fermi_level_per_eV_per_atom": 0.36, "mean_states_per_eV_per_atom_in_ranges_from_the_fermi_level": {"−1.5 to 0 eV": 0.39, "−0.3 to 0 eV": 0.41, "0 to 0.3 eV": 0.35, "0 to 1.5 eV": 0.29}, "shares_at_the_fermi_level_percent": {"Ga 4p": 64, "Ga 4s": 16, "Pd 4d": 8, "Cu 3d": 6, "the rest": 7}, "states_at_the_fermi_level_per_eV_per_atom_of_its_element": {"Pd 4d": 0.16, "Cu 3d": 0.13, "Ga 4s": 0.085, "Ga 4p": 0.35}}, "structure": {"cell": {"a": 6.081, "c": 10.29}, "sites": [["Pd", "4a", 0, 0, 0.25], ["Cu", "4c", 0, 0, 0], ["Ga", "16l", 0.153, 0.653, 0.1297]], "relaxed_in": "r²SCAN", "starting_structure": "a calculated one from the Alexandria database"}, "ground_state": {"method": "r²SCAN", "program": "our DFT code", "energy_above_hull_meV_per_atom": 66, "magnetic_order": "none"}, "notes_on_the_results": {"notes": ["Within 1.5 eV of the Fermi level the density of states, per eV and atom and averaged over about 0.1 eV, is highest (0.42) at −0.20 eV. Within 1.5 eV of the Fermi level it is lowest (0.22) at +0.70 eV."]}, "run_times": {"this_property": ["Our DFT code, r²SCAN single point with density of states (12 atoms, 7×7×7 k-mesh, 13×13×13 k-mesh for the density of states): 22 s on 16 vCPUs (AMD EPYC)."]}}